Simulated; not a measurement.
{"formula": "La8C3N", "space_group": "P6_3mc", "property": "orbital make-up of the electronic states", "method": {"name": "r²SCAN, with Löwdin's projections of the states", "program": "our DFT code", "known_error": "In our tests on 61 crystals, our DFT code and VASP agreed within 0.05 eV on a centre and 1 point on a share nine times in ten, but another choice of orbitals often changes a share by 10 to 60% of itself, and typically moves a centre by 0.1 eV, or by 0.3 for an early metal's d and 0.7 for a metal's p."}, "notes": ["Our DFT code projects the states on free atoms' orbitals, made orthogonal by Löwdin's method, and our own script averages over energy, so counts and shares are approximate.", "A shell's centre is the mean energy of the middle 80% of its filled states, over all its element's atoms, and its marks are the means around their 10% and 90% points. Its count includes its share of the bonds, so a formally empty shell has one too.", "What a shell has below the lowest energy that is counted, as in the 2s bands of N, O and F, is left out, so its count can be short.", "Energies are from the Fermi level, and states are counted down to −12 eV. A shell may have gaps between its marks, so its centre is a mean and needn't be a level. Weight in a distant band can pull a mark far out, and the centre too.", "Densities of states are of both spins, and are converged to about 5%, except beside narrow peaks and in dips. Those at the Fermi level are averaged over about 0.1 eV, so beside a steep edge they take in its tail.", "The rest of the states lies in shells that aren't named, such as most elements' outer s, or in no orbital, as between the atoms. Most metals' empty p shells aren't projected on, so their neighbours' counts and shares take in part of that weight.", "The d shell of La is wide enough to take in part of the neighbours' states, so its weight in the filled states and at the Fermi level can be too high.", "The f shell of La is empty in the free atom, so its count is mixed in from other states, and its weight in the filled states and at the Fermi level depends much on the projection."], "caution": "The crystal's structure or ground state is in some doubt; see the notes after the results.", "values": {"filled_shells": {"La 5d": {"electrons_per_atom": 2.0, "centre_eV": -1.59, "lower_mark_eV": -5.1, "upper_mark_eV": -0.3}, "La 4f": {"electrons_per_atom": 0.2, "centre_eV": -1.6, "lower_mark_eV": -4.7, "upper_mark_eV": -0.3}, "C 2p": {"electrons_per_atom": 3.0, "centre_eV": -1.8, "lower_mark_eV": -2.6, "upper_mark_eV": -1.2}, "N 2p": {"electrons_per_atom": 3.9, "centre_eV": -2.84, "lower_mark_eV": -3.2, "upper_mark_eV": -1.7}}, "states_at_the_fermi_level_per_eV_per_atom": 0.49, "mean_states_per_eV_per_atom_in_ranges_from_the_fermi_level": {"−1.5 to 0 eV": 0.59, "−0.3 to 0 eV": 0.59, "0 to 0.3 eV": 0.69, "0 to 1.5 eV": 0.99}, "shares_at_the_fermi_level_percent": {"La 5d": 78, "La 4f": 6, "C 2p": 4, "N 2p": 1, "the rest": 10}, "states_at_the_fermi_level_per_eV_per_atom_of_its_element": {"La 5d": 0.57, "La 4f": 0.047, "C 2p": 0.086, "N 2p": 0.039}}, "structure": {"cell": {"a": 7.602, "c": 12.608}, "sites": [["La", "2a", 0, 0, 0], ["La", "2b", "1/3", "2/3", 0.2241], ["La", "6c", 0.1689, 0.8311, 0.7307], ["La", "6c", 0.4879, 0.5121, 0.991], ["C", "6c", 0.1657, 0.8343, 0.1084], ["N", "2b", "1/3", "2/3", 0.8695]], "relaxed_in": "r²SCAN", "starting_structure": "a calculated one from the Alexandria database"}, "ground_state": {"method": "r²SCAN", "program": "our DFT code", "energy_above_hull_meV_per_atom": 72, "magnetic_order": "antiferromagnetic"}, "notes_on_the_results": {"notes": ["Within 1.5 eV of the Fermi level the density of states, per eV and atom and averaged over about 0.1 eV, is highest (1.58) at the lower end of that range. Within 1.5 eV of the Fermi level it is lowest (0.12) at −1.25 eV.", "The remaining notes are on the crystal's structure and ground state.", "Only some starts reach its moments, and DFT often gives such a metal moments that the real one lacks, so this one's may not be real."]}, "run_times": {"this_property": ["Our DFT code, r²SCAN single point with density of states, 2 runs (24 atoms, 108 k-points, 600-point k-mesh for the density of states, spin-polarised): 12 to 24 min each on 16 vCPUs (Intel Xeon)."]}}